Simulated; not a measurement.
{"material": "amorphous Al₉₂Hf₈ oxide", "family": "amorphous high-κ oxides", "design": {"base": "Al", "second": "Hf", "second_percent": 8, "third": null, "third_percent": 0, "fourth": null, "fourth_percent": 0, "nitrogen": 0}, "nominal_atomic_percent": {"Al": 36.22, "Hf": 3.15, "O": 60.63}, "method": "One cell of this glass, which learned potentials quenched from the melt and DFT then relaxed. One cell's values scatter about the glass's. Springs kept the hot anions from pairing. So fast a quench leaves more disorder than a real glass has, and the composition may really crystallise or unmix. VASP then calculated the cells in r²SCAN+rVV10 at one k-point, without spin. A cell counts as relaxed if no force is over 0.15 eV/Å. A learned potential proposes how the ions follow a strain or a field, and directions in which it slides are pinned. That can leave one cell's modulus a fifth too high. The moduli are Voigt's averages, an upper bound. Neighbours are counted within 1.32 times the cation's usual distance to its three nearest anions, and their means are over the cations. The mean bond length averages each kind of bond's median. The formation energy is from the elements' crystals and molecules, whose runs had their own cutoff and k-meshes, with no correction. The electrons' responses are plain r²SCAN's. The spectrum is of independent electrons on a finer mesh, with the empty bands raised by HSE06's shift. Tauc's line is fitted where α is 30,000 to 200,000 per cm, and no gap is given where it ends well below the cells' lowest transitions. The index is at 633 nm, from ε∞ in a finite field, with that spectrum's dispersion.", "check_against_measurements": {"summary": "Against measurements on dense films and bulk glasses of oxides and oxynitrides, this method's mean error, and its root-mean-square error in a change, were: density 1% low and 5% (45 cases); Young's modulus 18% low and 21% (29 cases); index 1% high and 3% (34 cases); dielectric constant κ 3% low and 37% (76 cases); Tauc gap 13% low and 23% (31 cases, and 1 with no value). Over amorphous materials of all sorts, they were 1% high and 2% for 50 bond lengths, and 1% high and 13% for 53 coordination numbers. No formation energy or thermal conductivity was compared.", "properties": {"density": {"bar": "met", "least_change_taken_as_resolved": "12%"}, "Young's modulus": {"bar": "missed, with an error in a change of 21% (23% among films), against a bar of 11% and 64% for predicting no change", "least_change_taken_as_resolved": "26%"}, "refractive index": {"bar": "missed, with an error in a change of 4.1% among films, against a bar of 3.5% and 19% for predicting no change", "least_change_taken_as_resolved": "7%"}, "dielectric constant κ": {"bar": "missed, with an error in a change of 37% (45% among films), against a bar of 15% and 90% for predicting no change", "least_change_taken_as_resolved": "57%"}, "Tauc gap": {"bar": "missed, with an error in a change of 23%, against a bar of 9% and 39% for predicting no change", "least_change_taken_as_resolved": "26%"}, "mean bond length": {"bar": "missed, with an error in a change of 2.7% among films, against a bar of 2% and 22% for predicting no change", "least_change_taken_as_resolved": "4%"}, "mean coordination number": {"bar": "missed, with an error in a change of 13% (15% among films), against a bar of 10% and 69% for predicting no change", "least_change_taken_as_resolved": "17%"}}}, "atoms_in_the_cell": {"Al": 36, "Hf": 3, "O": 60}, "density_g_per_cm3": 3.856, "youngs_modulus_gpa": 165.941, "mean_coordination": 4.795, "mean_bond_length_angstrom": 1.848, "formation_energy_ev_per_atom": -3.271, "static_dielectric_constant": 10.003, "refractive_index": 1.718, "tauc_gap_ev": 5.956, "bulk_modulus_gpa": 122.774, "shear_modulus_gpa": 65.088, "electronic_dielectric_constant": 2.906, "hse06_gap_between_levels_at_gamma_ev": 5.329, "failures": [], "structure_from_the_learned_potential": {"cubic_cell_side_angstrom": 10.212, "positions_angstrom": {"Al": [[9.275, 6.741, 7.588], [3.226, 10.136, 9.773], [8.77, 3.976, 6.499], [0.389, 3.212, 8.825], [3.038, 1.46, 4.592], [8.696, 0.164, 2.876], [6.128, 1.305, 1.161], [5.37, 6.179, 4.545], [6.93, 2.58, 8.631], [8.583, 8.047, 0.517], [3.496, 8.609, 5.142], [8.425, 1.126, 6.179], [9.61, 2.809, 3.606], [0.175, 7.768, 2.666], [7.158, 9.616, 9.251], [1.622, 3.501, 5.87], [3.313, 10.186, 2.315], [0.062, 0.079, 8.796], [5.064, 0.566, 6.986], [0.873, 1.702, 1.105], [8.232, 6.646, 5.149], [8.74, 5.575, 2.135], [5.011, 7.355, 8.759], [5.161, 8.545, 1.039], [3.771, 2.764, 8.542], [2.021, 4.15, 3.169], [4.603, 3.125, 3.09], [7.703, 5.447, 9.348], [6.653, 8.633, 6.366], [3.455, 5.424, 6.765], [0.545, 6.069, 9.976], [7.133, 3.943, 3.966], [2.135, 7.974, 8.027], [0.916, 6.342, 4.877], [4.825, 3.241, 5.958], [2.674, 4.097, 0.492]], "Hf": [[5.663, 4.865, 0.869], [0.732, 9.877, 5.407], [3.076, 6.884, 2.217]], "O": [[7.492, 5.844, 0.992], [4.239, 1.511, 5.811], [0.647, 8.074, 4.393], [6.74, 1.092, 9.621], [6.189, 8.586, 8.152], [1.745, 8.263, 1.956], [1.492, 3.271, 1.672], [0.673, 3.746, 4.288], [8.659, 6.987, 9.28], [9.064, 0.052, 4.647], [2.011, 5.397, 5.852], [9.882, 0.278, 7.07], [3.606, 4.474, 2.175], [0.296, 3.518, 7.075], [3.788, 7.028, 4.356], [6.842, 8.644, 0.515], [9.195, 8.941, 2.014], [0.055, 1.626, 9.696], [8.906, 9.454, 9.491], [6.545, 7.4, 5.001], [3.93, 0.917, 8.46], [9.985, 1.432, 2.522], [7.19, 0.729, 2.369], [2.174, 5.815, 0.439], [4.011, 8.493, 9.733], [4.836, 9.159, 6.118], [5.735, 2.934, 1.731], [8.591, 2.567, 5.032], [1.5, 1.591, 5.465], [4.229, 8.69, 2.519], [5.784, 2.949, 4.459], [5.488, 2.663, 7.599], [4.943, 5.096, 5.906], [5.942, 5.97, 9.163], [5.976, 5.163, 3.205], [2.645, 9.912, 4.187], [2.136, 8.625, 6.382], [4.27, 3.849, 9.888], [1.512, 5.877, 3.229], [3.223, 3.632, 7.042], [9.797, 6.076, 5.948], [4.702, 0.218, 0.881], [3.762, 1.547, 2.98], [8.972, 6.65, 3.501], [4.824, 6.724, 1.179], [1.679, 9.49, 8.903], [8.326, 7.904, 6.557], [9.979, 4.528, 9.775], [0.774, 6.911, 8.378], [2.101, 3.062, 9.299], [8.521, 3.934, 2.773], [6.901, 0.259, 6.621], [8.206, 2.464, 7.455], [9.893, 6.706, 1.217], [8.341, 5.18, 7.728], [3.137, 3.382, 4.435], [2.208, 0.545, 0.979], [7.085, 3.816, 9.807], [7.695, 4.912, 5.295], [3.572, 6.84, 7.802]]}}, "structure_relaxed_by_dft": {"cubic_cell_side_angstrom": 10.203, "positions_angstrom": {"Al": [[9.269, 6.738, 7.585], [3.221, 10.128, 9.769], [8.762, 3.969, 6.498], [0.389, 3.202, 8.819], [3.036, 1.47, 4.588], [8.683, 0.155, 2.874], [6.123, 1.302, 1.16], [5.365, 6.164, 4.537], [6.928, 2.579, 8.628], [8.563, 8.037, 0.518], [3.484, 8.601, 5.119], [8.418, 1.118, 6.164], [9.607, 2.802, 3.598], [0.169, 7.751, 2.659], [7.15, 9.61, 9.231], [1.624, 3.509, 5.864], [3.328, 0.0, 2.311], [0.061, 0.075, 8.787], [5.055, 0.55, 6.977], [0.869, 1.697, 1.106], [8.233, 6.642, 5.147], [8.735, 5.566, 2.129], [5.002, 7.347, 8.76], [5.157, 8.541, 1.048], [3.771, 2.759, 8.535], [2.021, 4.151, 3.166], [4.613, 3.151, 3.1], [7.686, 5.449, 9.335], [6.638, 8.621, 6.35], [3.455, 5.423, 6.762], [0.543, 6.06, 9.968], [7.145, 3.914, 3.98], [2.131, 7.97, 8.02], [0.927, 6.355, 4.877], [4.824, 3.233, 5.964], [2.673, 4.088, 0.488]], "Hf": [[5.663, 4.859, 0.872], [0.738, 9.879, 5.398], [3.066, 6.88, 2.203]], "O": [[7.486, 5.851, 0.994], [4.227, 1.508, 5.816], [0.658, 8.077, 4.379], [6.732, 1.094, 9.616], [6.174, 8.576, 8.139], [1.728, 8.247, 1.934], [1.499, 3.261, 1.673], [0.673, 3.745, 4.281], [8.65, 6.979, 9.275], [9.054, 0.055, 4.643], [2.013, 5.397, 5.848], [9.879, 0.28, 7.061], [3.6, 4.48, 2.173], [0.295, 3.512, 7.068], [3.783, 7.015, 4.345], [6.828, 8.64, 0.505], [9.178, 8.926, 2.011], [0.054, 1.62, 9.69], [8.896, 9.444, 9.48], [6.541, 7.386, 4.987], [3.929, 0.912, 8.453], [9.972, 1.424, 2.517], [7.175, 0.717, 2.372], [2.176, 5.806, 0.429], [4.006, 8.484, 9.735], [4.826, 9.144, 6.098], [5.733, 2.929, 1.732], [8.57, 2.567, 5.013], [1.493, 1.606, 5.45], [4.211, 8.69, 2.522], [5.786, 2.934, 4.475], [5.484, 2.674, 7.602], [4.943, 5.091, 5.906], [5.93, 5.96, 9.154], [5.957, 5.123, 3.21], [2.639, 9.916, 4.178], [2.131, 8.62, 6.372], [4.27, 3.836, 9.885], [1.514, 5.876, 3.229], [3.218, 3.63, 7.035], [9.799, 6.087, 5.946], [4.694, 0.225, 0.884], [3.767, 1.568, 2.98], [8.968, 6.641, 3.498], [4.834, 6.723, 1.191], [1.678, 9.486, 8.895], [8.308, 7.896, 6.557], [9.98, 4.515, 9.775], [0.771, 6.91, 8.376], [2.102, 3.049, 9.289], [8.516, 3.929, 2.768], [6.89, 0.256, 6.607], [8.195, 2.455, 7.44], [9.886, 6.689, 1.215], [8.342, 5.172, 7.725], [3.142, 3.394, 4.437], [2.204, 0.544, 0.982], [7.084, 3.817, 9.804], [7.7, 4.91, 5.294], [3.567, 6.841, 7.794]]}}, "run_times": ["melt and quench on the learned potential PET-MAD-S 1.6 (with VASP's single points, to correct its pressure), 6 runs (99 to 102 atoms): 2,658 to 5,901 s each on 4 vCPUs (AMD EPYC, Intel Xeon).", "r²SCAN+rVV10 relaxation in VASP, 6 runs (99 to 102 atoms): 201 to 369 s each on 16 vCPUs (AMD EPYC, Intel Xeon).", "r²SCAN response to a field in VASP, 4 runs (99 atoms): 500 to 837 s each on 16 vCPUs (AMD EPYC, Intel Xeon).", "r²SCAN+rVV10 force constants in VASP, 4 runs (99 atoms): 430 to 597 s each on 16 vCPUs (AMD EPYC, Intel Xeon).", "r²SCAN+rVV10 elastic constants in VASP, 6 runs (99 to 102 atoms): 545 to 894 s each on 16 vCPUs (AMD EPYC, Intel Xeon).", "HSE06 levels in VASP, 4 runs (99 atoms): 108 to 145 s each on 16 vCPUs (AMD EPYC, Intel Xeon).", "r²SCAN optical spectrum in VASP, 4 runs (99 atoms): 275 to 478 s each on 16 vCPUs (AMD EPYC, Intel Xeon)."]}